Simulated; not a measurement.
{"series": "WF* → W* + F*, on the clean faces of conductors", "what_changes": "the face", "about": "These values are gathered from the members' own records, and the series may have further members that aren't given here. A pair of members is compared in the methods that have both. The methods disagree on it if two put it in opposite orders, each by more than any stated margin, and it's otherwise too close to tell if one is within that margin. Signs are counted likewise. A percentage is null where the mean size is within the margin. Agreement between methods doesn't show that they're right.", "quantities": [{"quantity": "the reaction's energy, in eV", "methods_and_checks": ["Plane-wave PAW DFT. rev-vdW-DF2 made the structures and vibrations, from starts that learned potentials proposed, and r²SCAN+rVV10, optB88-vdW and RPBE are single points on those structures. optB88-vdW is close kin to rev-vdW-DF2, so their agreement shows little, and RPBE has no dispersion, so it binds large fragments too weakly. A star marks what is adsorbed. Each fragment is alone in its cell on a clean face, where a film that grows is crowded and rough. Energies are electronic, with no zero-point energy unless they say so. Against 9 binding energies of H, O and small molecules on Ru, Rh and Ir, derived from measurements, the mean absolute error was 0.33 eV (29% of the mean size) in rev-vdW-DF2, 0.49 (43%) in r²SCAN+rVV10, 0.33 (29%) in optB88-vdW and 0.29 (25%) in RPBE. In rev-vdW-DF2, all of them were too strong. RPBE's error is mostly that of NH₃ and two alkanes, which it binds too weakly or not at all. In rev-vdW-DF2, 7 differences between them of over 0.2 eV (0.61 on average) were 25% off, and 100% had the right sign. So rev-vdW-DF2 missed our pass mark (0.2 eV and 25%, with differences under 50% off and 85% right in sign). Trends between faces are barely tested. No measured case had a halogen, a precursor or a large ligand, or was on Mo or a compound. In all 26 whole reactions that were checked against tabulated enthalpies (of metal halides, carbonyls and RuO₄), all four methods put the way from the gaseous precursor to the film too far uphill, by a mean 1.6 to 1.9 eV a molecule (47% to 57% of the mean size). Their spread doesn't show this error, and how it's shared among the steps is unknown."], "members": [{"member": "W(110)", "rev-vdW-DF2": 0.62, "r²SCAN+rVV10": 0.65, "optB88-vdW": 0.61, "RPBE": 0.86}, {"member": "tetragonal WSi₂(112)", "rev-vdW-DF2": 0.49, "r²SCAN+rVV10": 0.5, "optB88-vdW": 0.48, "RPBE": 0.56}], "agreement": {"margin": 0.05, "all methods but RPBE": {"on_each_member's_sign": {"agree": 2, "disagree": 0}, "on_each_pair's_order": {"agree": 1, "disagree": 0}}, "all methods": {"on_each_member's_sign": {"agree": 2, "disagree": 0}, "on_each_pair's_order": {"agree": 1, "disagree": 0}}, "r²SCAN+rVV10 against rev-vdW-DF2": {"on_each_member's_sign": {"agree": 2, "disagree": 0}, "on_each_pair's_order": {"agree": 1, "disagree": 0}, "mean_difference": 0.02, "mean_absolute_difference_as_percent_of_the_mean_size": 3.6, "mean_absolute_difference_in_changes_between_members_as_percent_of_their_mean_size": 15.4}, "optB88-vdW against rev-vdW-DF2": {"on_each_member's_sign": {"agree": 2, "disagree": 0}, "on_each_pair's_order": {"agree": 1, "disagree": 0}, "mean_difference": -0.01, "mean_absolute_difference_as_percent_of_the_mean_size": 1.8, "mean_absolute_difference_in_changes_between_members_as_percent_of_their_mean_size": 0.0}, "RPBE against rev-vdW-DF2": {"on_each_member's_sign": {"agree": 2, "disagree": 0}, "on_each_pair's_order": {"agree": 1, "disagree": 0}, "mean_difference": 0.155, "mean_absolute_difference_as_percent_of_the_mean_size": 27.9, "mean_absolute_difference_in_changes_between_members_as_percent_of_their_mean_size": 130.8}}}, {"quantity": "the barrier, as the rise from the reactants to the highest of them, the top and the products, in eV", "methods_and_checks": ["Plane-wave PAW DFT. rev-vdW-DF2 made the structures and vibrations, from starts that learned potentials proposed, and r²SCAN+rVV10, optB88-vdW and RPBE are single points on those structures. optB88-vdW is close kin to rev-vdW-DF2, so their agreement shows little, and RPBE has no dispersion, so it binds large fragments too weakly. A star marks what is adsorbed. Each fragment is alone in its cell on a clean face, where a film that grows is crowded and rough. Energies are electronic, with no zero-point energy unless they say so. Against 15 barriers of small molecules on Ru, Rh, Ir and NiAl, derived from measurements (three are those of functionals that match molecular beams, one of them RPBE), the mean absolute error was 0.41 eV (46% of the mean size) in rev-vdW-DF2, 0.50 (55%) in r²SCAN+rVV10, 0.35 (39%) in optB88-vdW and 0.16 (18%) in RPBE. On average rev-vdW-DF2 put the 7 from the gas 0.56 eV (77%) too low, the 5 splittings on the surface 0.29 eV (31%) too low and the 3 recombinations 0.28 eV (22%) too high. In rev-vdW-DF2, 29 differences between them of over 0.2 eV (0.87 on average) were 58% off, and 86% had the right sign. So rev-vdW-DF2 missed our pass mark (0.2 eV and 25%, with differences under 50% off and 85% right in sign). RPBE met it. Trends between faces are barely tested. No measured case had a halogen, a precursor or a large ligand, or was on Mo or a silicide. In all 26 whole reactions that were checked against tabulated enthalpies (of metal halides, carbonyls and RuO₄), all four methods put the way from the gaseous precursor to the film too far uphill, by a mean 1.6 to 1.9 eV a molecule (47% to 57% of the mean size). Their spread doesn't show this error, and how it's shared among the steps is unknown."], "members": [{"member": "W(110)", "rev-vdW-DF2": 0.96, "r²SCAN+rVV10": 1.06, "optB88-vdW": 0.93, "RPBE": 1.13}, {"member": "tetragonal WSi₂(112)", "rev-vdW-DF2": 1.04, "r²SCAN+rVV10": 1.09, "optB88-vdW": 1.05, "RPBE": 1.16}], "agreement": {"margin": 0.05, "all methods but RPBE": {"on_each_member's_sign": {"agree": 2, "disagree": 0}, "on_each_pair's_order": {"agree": 0, "disagree": 0, "too_close_to_tell": 1}}, "all methods": {"on_each_member's_sign": {"agree": 2, "disagree": 0}, "on_each_pair's_order": {"agree": 0, "disagree": 0, "too_close_to_tell": 1}}, "r²SCAN+rVV10 against rev-vdW-DF2": {"on_each_member's_sign": {"agree": 2, "disagree": 0}, "on_each_pair's_order": {"agree": 0, "disagree": 0, "too_close_to_tell": 1}, "mean_difference": 0.075, "mean_absolute_difference_as_percent_of_the_mean_size": 7.5, "mean_absolute_difference_in_changes_between_members_as_percent_of_their_mean_size": 62.5}, "optB88-vdW against rev-vdW-DF2": {"on_each_member's_sign": {"agree": 2, "disagree": 0}, "on_each_pair's_order": {"agree": 1, "disagree": 0}, "mean_difference": -0.01, "mean_absolute_difference_as_percent_of_the_mean_size": 2.0, "mean_absolute_difference_in_changes_between_members_as_percent_of_their_mean_size": 50.0}, "RPBE against rev-vdW-DF2": {"on_each_member's_sign": {"agree": 2, "disagree": 0}, "on_each_pair's_order": {"agree": 0, "disagree": 0, "too_close_to_tell": 1}, "mean_difference": 0.145, "mean_absolute_difference_as_percent_of_the_mean_size": 14.5, "mean_absolute_difference_in_changes_between_members_as_percent_of_their_mean_size": 62.5}}}]}